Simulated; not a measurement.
{"formula": "La11Y5O24", "space_group": "C2", "property": "relaxed structure and formation energy", "method": {"name": "r²SCAN", "program": "dft", "known_error": "On oxides and halides in our tests, it missed measured formation enthalpies by 0.07 eV per atom and volumes by 1% on average. Its competing phases and elements may have used any of our builds. Put on one zero, their energies agreed within 0.13 meV per atom in nine of ten, but about one magnetic run in fifty ended in another state."}, "notes": ["A learned potential took the relaxation's first steps, and DFT finished it. No distortion of lower symmetry was looked for, except any that an order of spins or orbitals brings, so the crystal may be unstable against one.", "The hull is built from a list of measured and predicted phases of these elements, in the same method. Most of those were relaxed by a learned potential and then loosely by DFT, which in a few left the potential's cell as it was.", "In our tests the cohesive energies of 22 transition metals missed by 0.4 eV per atom on average, and a compound carries its elements' errors in proportion.", "A label such as La1 counts that element's sites, in the structure's order.", "The formation energy is relative to double hcp La, hcp Y (ferromagnetic in r²SCAN, unlike the real metal; the moments lower that metal by about 40 meV per Y atom) and O₂ molecules.", "The gap in r²SCAN is typically 20 to 30% too narrow, by our tests."], "structure": {"cell": {"a": 15.718, "b": 11.13, "c": 11.132, "beta": 134.73}, "sites": [["La", "2a", 0, 0, 0], ["La", "2a", 0, 0.4984, 0], ["La", "2b", 0, 0.937, 0.5], ["La", "4c", 0.2164, 0.4661, 0.4687], ["La", "4c", 0.22, 0.9683, 0.9707], ["La", "4c", 0.2474, 0.7151, 0.7157], ["La", "4c", 0.2494, 0.2198, 0.779], ["Y", "2b", 0, 0.4321, 0.5], ["Y", "4c", 0.0005, 0.2191, 0.7487], ["Y", "4c", 0.0018, 0.7154, 0.7498], ["O", "4c", 0.0895, 0.5838, 0.4798], ["O", "4c", 0.0953, 0.8442, 0.9792], ["O", "4c", 0.0965, 0.0921, 0.7115], ["O", "4c", 0.0962, 0.3439, 0.2123], ["O", "4c", 0.1237, 0.3587, 0.7713], ["O", "4c", 0.1267, 0.0831, 0.2828], ["O", "4c", 0.1263, 0.8492, 0.4712], ["O", "4c", 0.1269, 0.5836, 0.974], ["O", "4c", 0.1284, 0.3151, 0.5094], ["O", "4c", 0.1344, 0.1244, 0.0101], ["O", "4c", 0.1348, 0.6225, 0.2612], ["O", "4c", 0.1353, 0.8141, 0.7584]], "relaxed_in": "r²SCAN", "before_relaxation": {"source": "a guess, made by putting other elements into another crystal's structure, and relaxing or resizing it with learned potentials", "space_group": "C2", "cell": {"a": 15.702, "b": 11.108, "c": 11.113, "beta": 134.86}, "sites": [["La", "2a", 0, 0, 0], ["La", "2a", 0, 0.4984, 0], ["La", "2b", 0, 0.9385, 0.5], ["La", "4c", 0.2175, 0.4668, 0.4701], ["La", "4c", 0.2204, 0.9692, 0.9711], ["La", "4c", 0.2477, 0.716, 0.7168], ["La", "4c", 0.2497, 0.2203, 0.7785], ["Y", "2b", 0, 0.4337, 0.5], ["Y", "4c", 0.0006, 0.2202, 0.7486], ["Y", "4c", 0.0019, 0.716, 0.7498], ["O", "4c", 0.0892, 0.5846, 0.4793], ["O", "4c", 0.0946, 0.8449, 0.9783], ["O", "4c", 0.096, 0.093, 0.711], ["O", "4c", 0.0957, 0.3446, 0.2121], ["O", "4c", 0.1238, 0.3594, 0.7715], ["O", "4c", 0.1265, 0.0842, 0.283], ["O", "4c", 0.1262, 0.85, 0.4709], ["O", "4c", 0.1268, 0.584, 0.9737], ["O", "4c", 0.1286, 0.3158, 0.5096], ["O", "4c", 0.1344, 0.1255, 0.0102], ["O", "4c", 0.1349, 0.6235, 0.2614], ["O", "4c", 0.1355, 0.8145, 0.7588]]}}, "values": {"formation_energy_eV_per_atom": -3.716, "energy_above_hull_meV_per_atom": 26, "cohesive_energy_eV_per_atom": 7.02, "band_gap_eV": 3.56, "gap_is_direct": false, "least_direct_gap_eV": 3.76, "density_g_per_cm3": 5.66, "volume_Å3_per_atom": 17.29, "magnetic_order": "none", "dimensions_of_bonding": 3, "is_polar": true, "nearest_neighbours_Å": {"Y–O": 2.3, "La–O": 2.39}, "neighbours": {"La1, La2, La3, La4, La5, La6 and La7": "6 O at 2.39 to 2.49 Å", "Y1, Y2 and Y3": "6 O at 2.30 to 2.36 Å", "O1, O5 and O9": "2 Y at 2.30 to 2.36 Å and 2 La at 2.39 to 2.46 Å", "O2, O3, O4, O6, O7, O8, O10, O11 and O12": "1 Y at 2.31 to 2.33 Å and 3 La at 2.39 to 2.49 Å"}, "shortest_distances_of_other_pairs_Å": {"Y–Y": 3.64, "La–Y": 3.66, "La–La": 3.69}, "lowest_mixture_of_other_formulas": [{"formula": "La2O3", "space_group": "P-3m1", "share_of_atoms": 0.688, "formation_energy_eV_per_atom": -3.683, "structure_is_from": "the Materials Project"}, {"formula": "Y2O3", "space_group": "Ia-3", "share_of_atoms": 0.312, "formation_energy_eV_per_atom": -3.871, "structure_is_from": "the Materials Project"}], "energy_above_that_mixture_meV_per_atom": 26}, "notes_on_the_results": {"notes": ["Through its 6 O, each La shares edges with 3 to 4 La and 2 to 3 Y, and corners with 3 to 4 La (La–O–La 119 to 123°) and 2 to 3 Y. Through its 6 O, Y1 shares edges with 4 La and 2 Y, and corners with 4 La and 2 Y (Y–O–Y 128°). Through its 6 O, Y2 shares edges with 5 La and 1 Y, and corners with 6 La. Through its 6 O, Y3 shares edges with 6 La, and corners with 5 La and 1 Y (Y–O–Y 128°).", "Another structure of this formula, one built by analogy in space group P1, lies 3 meV per atom below the crystal, which counts as a tie, and has nearly the same volume.", "The relaxed crystal is itself among the listed phases, one built by analogy with a form of Tm₁₁Y₅O₂₄.", "No moments survive from a start with parallel spins.", "The band gap is indirect, from the zone-boundary point k = (1, 0, 0) to Γ. The least direct gap lies at Γ. Here k is in the reciprocal axes of the conventional cell."]}, "run_times": {"relaxation_and_ground_state": ["The learned potential PET-MAD, first guess at the structure, which DFT may not use (40 atoms): 12 s on 4 vCPUs (Intel Xeon).", "r²SCAN single point, 2 runs (40 atoms): 21 s (16 k-points, spin-polarised) and 34 s (4×4×4 k-mesh) on 16 vCPUs (AMD EPYC).", "r²SCAN relaxation (40 atoms, 16 k-points, 5 steps): 18 s on 16 vCPUs (AMD EPYC).", "r²SCAN single point with band energies, 2 runs (40 atoms, 16 k-points): 26 s (bands at 10 k-points) and 37 s (bands at 53 k-points) on 16 vCPUs (AMD EPYC).", "Together these used 37 vCPU-minutes."]}}